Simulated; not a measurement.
{"formula": "Cr3SnN", "space_group": "P-4m2", "property": "surface energy and work function", "of": {"face": "(1 1 0)", "terminations": ["2 Cr, with CrSnN at 1.47 Å beneath it as cut", "CrSnN, with 2 Cr at 1.47 Å beneath it as cut"]}, "method": {"name": "r²SCAN on a slab", "program": "dft", "known_error": "In our r²SCAN tests on four faces of Fe and Ni, work functions were 0.25 to 1.0 eV too low, and Fe's mean surface energy matched measurement; other magnets' are untested."}, "notes": ["The slab was started in the crystal's magnetic order, and no other was tried at the face.", "The surface stress is rough: in our test on one face of a metal, it went from 0.8 to 1.9 N/m with the mesh and the thickness.", "The moments are sizes, for each element's outermost atoms, however deep those lie. Each is within a sphere whose radius is about 0.4 of its atom's shortest bond, so a change in that bond at the face changes the value by that alone.", "The cut breaks 25.4 Cr–Cr (2.78 to 3.01 Å), 25.4 Cr–Sn (2.78 to 3.01 Å) and 8.5 Cr–N (2.08 Å) bonds per nm², for the two new faces together.", "The slab's two sides differ, so its energy and stress are their means, and any pair of numbers is in the order of the terminations.", "The slab is bare and stoichiometric. A learned potential (PET-OMat) chose its cut and starting positions, from which r²SCAN relaxed it, with its middle held. A reconstruction may have been missed, and no other thickness was tried.", "The values leave out spin–orbit coupling.", "The remaining notes are on the crystal's structure and ground state.", "A non-collinear magnetic order, of which none was calculated, may be lower.", "r²SCAN can give a metal moments that are too large, or that the real one lacks, and can choose the wrong order.", "r²SCAN's large moments on Cr made several metals' volumes over 5% too large in our tests.", "r²SCAN puts the magnetic metals Cr, Fe and Co too low in energy beside many of their compounds, so this crystal's energy above the hull may be too high."], "caution": "The crystal's structure or ground state is in some doubt; see the notes after the results.", "values": {"mean_surface_energy_J_per_m2": 1.49, "work_function_eV": [3.68, 4.45], "mean_tensile_surface_stress_averaged_over_directions_N_per_m": 1.2, "outer_atoms_move_out_from_slab_middle_A": [{"Cr": -0.11}, {"Cr": -0.03, "N": -0.23, "Sn": 0.09}], "moment_within_spheres_of_topmost_atoms_μB": [{"Cr": 3.12}, {"Cr": 2.73}], "their_moment_within_spheres_in_the_crystal_μB": [{"Cr": 2.69}, {"Cr": 2.59}]}, "structure": {"cell": {"a": 4.145, "c": 4.035}, "sites": [["Cr", "1a", 0, 0, 0], ["Cr", "2g", 0, 0.5, 0.4602], ["Sn", "1b", 0.5, 0.5, 0], ["N", "1d", 0, 0, 0.5]], "relaxed_in": "r²SCAN", "starting_structure": "a calculated one from the Materials Project", "slab": {"atoms": 40, "thickness_A": 11.7, "surface_cell": {"a": 5.86, "b": 8.07, "gamma": 90.0}}}, "ground_state": {"method": "r²SCAN", "program": "dft", "energy_above_hull_meV_per_atom": 103, "magnetic_order": "antiferromagnetic", "kind_of_order_is_decided_in_this_method": false}, "notes_on_the_results": {"notes": ["Another cut of this face gives 1.34 J/m².", "The remaining notes are on the crystal's structure and ground state.", "The crystal's relaxation began in space group Pm-3m with 5 atoms in the primitive cell, and didn't keep that symmetry.", "The magnetic order is undecided, since the lowest states are too close to rank with confidence."]}, "run_times": {"this_property": ["The learned potential PET-OMat, first guess at the structure, which DFT may not use (10 atoms): 11 s on 4 vCPUs (Intel Xeon).", "The learned potential PET-OMat, screening and relaxations of candidate slabs, 3 runs (at most 96 atoms): from 39 s (1 face) to 3.1 min (12 faces) on 16 vCPUs (AMD EPYC), summing to 4.5 min.", "r²SCAN relaxation in a fixed cell, 4 runs (spin-polarised, cell with vacuum): from 65 s (30 atoms, 45 k-points, 7 steps) to 3.1 min (40 atoms, 35 k-points, 7 steps) on 16 vCPUs, summing to 8.3 min.", "r²SCAN single point, 7 runs (spin-polarised): from 31 s (10 atoms, 1,568 k-points) to 4.6 min (40 atoms, 70 k-points, cell with vacuum) on 16 vCPUs, summing to 13 min.", "Together these used 6.9 vCPU-hours.", "These runs were for 4 cuts of its faces together."]}}